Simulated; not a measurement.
{"formula": "CeEu3O6", "space_group": "R-3", "property": "magnetic ground state among collinear orders", "method": {"name": "r²SCAN", "program": "dft", "known_error": "On compounds whose moments are Eu's in our tests, it told rightly whether a magnet has a net moment or is an antiferromagnet in 40 of 65, gave a net moment to 25 of the 51 antiferromagnets, and gave moments to all 6 that have no magnetic order. Its competing phases and elements may have used any of our builds. Put on one zero, their energies agreed within 0.13 meV per atom in nine of ten, but about one magnetic run in fifty ended in another state."}, "notes": ["The moments are spins alone, and a site's is that within a sphere whose radius is about 0.4 of its atom's shortest bond.", "A label such as Ce1 counts that element's sites, in the structure's order.", "The polarisation is averaged over about 0.1 eV.", "r²SCAN leaves the 4f electron of trivalent Ce at the Fermi level, which can make an insulator a metal. A partly filled 4f shell has several states in r²SCAN, and a calculation can end in one that is up to 0.1 eV per atom above the lowest. r²SCAN can make the volume of a compound of divalent Eu 5% too small. It also binds trivalent Eu too weakly, by about 0.6 eV for each Eu atom beyond its usual error, in our test against measurement.", "r²SCAN can choose the wrong magnetic order in a metal."], "caution": "Some of these results are doubtful; see the notes after them.", "structure": {"cell": {"a": 9.924, "c": 11.652}, "sites": [["Ce", "3a", 0, 0, 0], ["Ce", "3b", 0, 0, 0.5], ["Eu", "18f", 0.0379, 0.2663, 0.2107], ["O", "18f", 0.0265, 0.1842, 0.875], ["O", "18f", 0.029, 0.213, 0.406]], "relaxed_in": "r²SCAN", "starting_structure": "a guess, made by putting other elements into another crystal's structure, and relaxing or resizing it with learned potentials"}, "values": {"magnetic_order": "ferromagnetic", "kind_of_order_is_decided_in_this_method": true, "net_moment_μB_per_formula_unit": 19.0, "magnetisation_T": 1.34, "site_moments_μB": {"Ce1": 0.05, "Ce2": 0.06, "Eu": 6.18, "O1": -0.05, "O2": -0.05}, "spin_polarisation_at_fermi_level_percent": 100, "whole_band_gap_of_the_insulating_spin_eV": 2.89, "list_of_orders": [{"order": "parallel spins", "energy_meV_per_magnetic_atom": 0}, {"order": "spins opposed in none of the Eu–Eu pairs at 3.62 Å, none at 3.66 Å and 2/3 at 3.71 Å", "energy_meV_per_magnetic_atom": 6.8}, {"order": "spins opposed in all of the Eu–Eu pairs at 3.62 Å, none at 3.66 Å and 2/3 at 3.71 Å", "energy_meV_per_magnetic_atom": 8.1}, {"order": "spins opposed in all of the Eu–Eu pairs at 3.62 Å, none at 3.66 Å and none at 3.71 Å", "energy_meV_per_magnetic_atom": 9.7}]}, "ground_state": {"method": "r²SCAN", "program": "dft", "energy_above_hull_meV_per_atom": 2}, "notes_on_the_results": {"notes": ["By their coarse meshes of k-points, the list's energies can be several meV off.", "Its Eu has a moment of about 6 μB, which marks it as trivalent, or nearly so. The real trivalent ion has no moment in its ground state, since its orbital moment, which is left out here, cancels its spin. r²SCAN also puts its one empty majority-spin 4f level at or just above the Fermi level, which closes any real gap or makes it far too narrow.", "This is the lowest state found from nine collinear starts. The list's distances and energies, per Eu, are from rougher runs with fewer k-points, on the structure relaxed from parallel spins. With the full k-points, and relaxed only where that promised a gain, the best other state lies 6.8 meV per Eu higher. The list leaves out further states, from +9.9 up.", "It is a half-metal, with its gap in the minority spin. r²SCAN puts europium's filled 4f states too high, which often closes a gap, and then makes its magnetic order and spin polarisation unreliable. In that functional the crystal's electrons nearly fill whole bands, so the real one may well be a semiconductor."]}}